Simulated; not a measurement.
{"formula": "CaYMg6", "space_group": "Amm2", "property": "optical response and colour of a metal", "method": {"name": "r²SCAN", "program": "dft", "known_error": "In our tests on 21 metals, its reflectance near 633 nm missed the measured one by 4 percentage points in the median, but by 19 to 28 in copper, TiN and AuAl₂, and in an earlier test by 38 in VN."}, "notes": ["The spectrum is that of independent particles, without local fields or spin–orbit coupling. The free electrons' damping isn't calculated, but taken as 0.1 eV. The transitions between bands are smeared by 0.1 eV, and their lifetimes, which would smooth peaks and dips, are left out.", "A reflectance is a flat surface's at normal incidence, and the colour is that of its mirror reflection in daylight. They and ε are means over polarisations. The film is free-standing and has that mean ε, and the sunlight is AM1.5G. The sphere is far smaller than the wavelength, and a value for a range is a mean over photon energy.", "The lowest plasmon is taken as the first energy at which ε₁ rises through zero with an ε₂ under 2, or under 5 if that zero is sharp. The strongest peak of energy loss can lie far higher. Over 8 eV ε₁ often grazes zero, so the plasmon can be many eV wide, and another zero could have counted. Its energy hasn't been tested against measurement."], "caution": "The crystal's structure or ground state is in some doubt; see the notes after the results.", "structure": {"cell": {"a": 5.214, "b": 6.88, "c": 11.563}, "sites": [["Ca", "2a", 0, 0, 0], ["Y", "2b", 0.5, 0, 0.317], ["Mg", "2a", 0, 0, 0.493], ["Mg", "2b", 0.5, 0, 0.8178], ["Mg", "4d", 0, 0.2368, 0.7435], ["Mg", "4e", 0.5, 0.2302, 0.5748]], "relaxed_in": "r²SCAN", "starting_structure": "a calculated one from the Materials Project"}, "values": {"unscreened_plasma_energy_of_free_electrons_eV": 4.13, "least_unscreened_plasma_energy_over_polarisations_eV": 3.96, "polarisation_of_plasmon_and_onset": "none, as they are those of the mean ε", "lowest_plasmon_eV": 10.8, "interband_onset_eV": null, "reflectance_percent": {"450 nm": 61, "550 nm": 68, "633 nm": 74, "650 nm": 74}, "permittivity_at_633_nm": {"ε1": -15, "ε2": 12}, "interband_ε2": {"0.5 eV": 93, "0.75 eV": 55, "1 eV": 38, "1.25 eV": 27, "1.5 eV": 22, "2 eV": 11, "3 eV": 7.2, "5 eV": 3.1}, "plasmonic_quality_−ε1/ε2_at_633_nm": 1.2, "colour_CIELAB": {"L*": 87, "a*": 1, "b*": 6, "C*": 6}, "sunlight_absorbed_by_an_opaque_piece_percent": 27, "daylight_through_a_10_nm_film_percent": 35, "width_of_hyperbolic_range_eV": 0.0, "absorption_of_a_small_sphere_in_water_um2_per_um3": {"400 to 700 nm": 24, "700 to 1350 nm": 3.9}, "mean_interband_ε2_from_800_to_2500_nm": 42}, "ground_state": {"method": "r²SCAN", "program": "dft", "energy_above_hull_meV_per_atom": 38, "magnetic_order": "none"}, "notes_on_the_results": {"notes": ["The free electrons' plasma energy is 4.13 eV (4.0 along a, 4.2 along b and 4.2 along c). With the transitions between bands, the lowest plasmon lies at 10.80 eV, where the mean ε₁ rises through zero and ε₂, with the free electrons' part, is 0.13.", "The mean ε₂ of the transitions between bands is already over 1 at 0.3 eV, the lowest energy that is looked at, so no onset is given. A clear window, in which it stays under 1 just above the plasmon, is looked for only where the plasmon lies under 5 eV.", "At 633 nm, depending on the polarisation, it reflects 78% along a, 69% along b and 73% along c, a contrast of 9 points.", "The absorption of a small sphere of it in water has no strong, clear peak between 0.5 and 5 eV, but rises to 175 μm² per μm³ by 5 eV. The sphere's plasmon needs ε₁ near −3.5 and a small ε₂.", "The remaining notes are on the crystal's structure and ground state.", "Learned potentials relaxed some other structures of this formula and put them higher, and DFT didn't calculate them, so one may still be lower."]}, "run_times": {"this_property": ["r²SCAN single point with independent-particle optics (8 atoms, 300 k-points, 150-point k-mesh for the optics, 112 bands, k·p interpolation between the k-points): 82 s on 4 vCPUs (AMD EPYC)."]}}